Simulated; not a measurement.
{"title": "Electromigration: the electrons' wind on Zr as it jumps into a vacancy of Zr4Al3", "method": "Plane-wave PAW DFT, at 570 eV with a Fermi–Dirac smearing of 0.1 eV and no spin–orbit coupling, in a cell of 189 sites at the cold lattice. r²SCAN relaxed this named jump's ends, from shaken starts, and its path, by a nudged elastic band of five images that also tried three routes to the side, and searched its start and top for lower electronic states. Other routes through the crystal weren't searched here. On a spline through that band, and with no further relaxation, 13 images (half of them by symmetry) gave self-consistent Hamiltonians on 3×3×3 k-points, which the program projected on s, p and d orbitals on 2×2×2. The highest energy is that of a parabola through the top three. The wind is from our own script, and not from that program. It sets each Hamiltonian into the infinite crystal, solves for the scattered waves at the Fermi level (broadened by 0.06 eV) to all orders, fills them as a current would with one relaxation time for all, in both spins, and sums their work on the atom and its yielding neighbours. Between images it interpolates the Hamiltonians by a cubic, and takes more points of that wherever the force peaks. PBEsol and RPBE take the same path, scaled to each one's own volume of the crystal, and start from the same spin state. This is a jump in the bulk, whereas atoms in a thin line mostly move along its boundaries and faces.", "our tests": "From cells of 64 sites to ones of 108 or 125, r²SCAN's K changed by 1 to 11% for the own atoms of Al, Cu and Mo, by 9 µΩ·cm (over half of a value near zero) for Rh's, and by 40% for Ni in NiAl. From about 100 sites to twice as many, it changed by 7% for that jump and by 4% for one of Al in CuAl2. Twice as many images changed it by 2% or less for Mn in Cu and Nb in Al3Nb, by 3 and 12 µΩ·cm (17% and nearly all, of values near zero) for Ir in IrAl and Rh in RhSi, and by 6 to 48% for Co in Cu, Rh, Ir, W and Co2Si, whose electronic state seems to switch on the way. A band of 11 images changed it by at most 5% in five crooked jumps, and twice the broadening raised Mo's by 11%. On unrelaxed jumps in PBEsol, a rough second route through the program's own linear response gave the force at the top within about 15% in Cu and Al and 35% in Mo. The single relaxation time is untested, and matters most where electrons and holes nearly cancel.", "lab check": "This method missed its lab check. Against 14 firmly measured effective charges times resistivities, nearly all in noble or simple metals, the main method had the wrong sign in 1 (sodium, whose cold cell distorted), and erred by a factor of 1.7 on average, with a wrong sign counted as tenfold. Against 14 less certain ones it had the wrong sign in 4, and the factor was 3.3. In transition metals its sign was wrong in 3 of 4. Most measurements include the direct force, and laboratories differ severalfold. We found none for Ru, Mo, Rh, Ir, W or a compound.", "host": {"formula": "Zr4Al3", "structure": "space group P6/mmm", "space group": "P6/mmm (191)", "a, b and c in r²SCAN, Å": [5.442, 5.442, 5.384]}, "jump": {"sites": "from the Zr site 2e to another", "length, Å": 2.58, "in units of a, b and c": [0.0, 0.0, 0.48], "its path, in r²SCAN": "With its copies this jump leads only among a few sites, so it carries no matter by itself."}, "result": {"about": "K is the current's work over the whole jump, divided by the jump's length, the charge e and the current density. It's negative where the atom is pushed along the electrons' flow, towards the anode, and K over the metal's resistivity is the wind's part of this jump's effective charge Z*. The field's direct force isn't in it. An element's measured Z* combines all the jumps that carry it through the crystal, and a solute's also has the flow of vacancies around it.", "the wind's coefficient K, in µΩ·cm, for a current along the jump": {"r²SCAN": 254, "PBEsol": 335, "RPBE": 364}, "K with the Fermi level 0.05 eV lower and higher, in r²SCAN": [266, 209], "direction": "As calculated, with the current along the jump, the wind pushes it against the electrons' flow in each method, and their range is 35% of their mean. K's real sign may be the opposite, since this method often had the wrong sign against the few, uncertain measurements in transition metals. This record's doubts may reach the sign too.", "the size of its mean force at 10 MA/cm², in r²SCAN, eV/µm": 0.25, "the highest energy over the start, with no current, eV": {"r²SCAN": 0.19, "PBEsol": 0.11, "RPBE": 0.14}, "rates": {"about": "The common logarithm of (kT/h) exp(−E/kT), per second, for this jump once the vacancy is there, with the highest energy as E. The prefactor is assumed, so it may be a power of ten or two off. In our tests, larger cells changed such barriers by up to 7%, or by up to about 2.5 powers of ten at 105 °C.", "105 °C": {"r²SCAN": 10.4, "PBEsol": 11.4, "RPBE": 11.0}, "400 °C": {"r²SCAN": 11.7, "PBEsol": 12.3, "RPBE": 12.1}}}, "along the path, in r²SCAN": {"the atom's progress along the jump at each image, Å": [0.4, 0.54, 0.69, 0.84, 0.99, 1.14, 1.29, 1.44, 1.59, 1.74, 1.89, 2.04, 2.18], "energy at each image, eV": [0.0, 0.03, 0.08, 0.14, 0.17, 0.18, 0.19, 0.18, 0.17, 0.14, 0.08, 0.03, 0.0], "K in each stretch between images, µΩ·cm": [817, 800, 700, 512, 339, -930, -924, 341, 508, 700, 800, 817], "its nearest atoms in r²SCAN, Å": {"at the start": ["1 Zr at 3.13", "6 Al at 3.21", "3 Zr at 3.30", "3 Zr at 3.31"], "at the top": ["6 Zr at 3.19", "12 Al at 3.80", "2 Zr at 3.80"]}, "its moment at each image, μB": [0.6, 0.4, 0.3, 0.2, 0.0, 0.0, 0.0, 0.0, 0.0, 0.2, 0.3, 0.4, 0.6], "the whole defect's resistivity, µΩ·cm per at.%": {"by our script, with Ziman's formula, along the jump": {"at the start": 34.3, "at the middle image": 34.9}, "at the start, as a mean over directions": {"by that formula": 50.1, "by the program's own solver, in r²SCAN": 37.1}}}, "doubts": ["Some of these results are doubtful; see the notes after them."], "series": ["The electrons' wind on the host atoms in conductors for wiring"], "structures, in r²SCAN": {"crystal": {"primitive vectors, Å": [[0.0, 0.0, 5.3837], [5.4418, 0.0, 0.0], [-2.7209, 4.7128, 0.0]], "atoms, Å": ["Zr 0 0 1.4023", "Zr 0 0 3.9815", "Zr 0 3.1418 2.6919", "Zr 2.7209 1.5709 2.6919", "Al -1.3605 2.3564 0", "Al 2.7209 0 0", "Al 1.3605 2.3564 0"], "supercell, in primitive vectors": [[3, 0, 0], [0, 3, 0], [0, 0, 3]]}, "the jump's two sites, Å": [[0.0, 0.0, 1.4023], [0.0, 0.0, 3.9815]], "the atom and its nearest at the start, from its first site": ["Zr 0 0 0.397", "Zr 0 0 -2.737", "Al -1.344 2.327 -1.357", "Al 1.343 2.327 -1.357", "Al -2.687 0 -1.357", "Al 2.687 0 -1.357", "Al 1.344 -2.327 -1.357", "Al -1.344 -2.327 -1.357", "Zr -2.749 1.588 1.311", "Zr 2.749 -1.588 1.31", "Zr -0.001 3.176 1.31", "Zr 0.001 -3.176 1.31", "Zr 2.752 1.588 1.31", "Zr -2.752 -1.588 1.31", "Al -1.381 2.392 3.959", "Al 2.762 0 3.959", "Al 1.381 -2.392 3.958", "Al 1.381 2.392 3.959", "Al -2.762 0 3.959", "Al -1.381 -2.392 3.959", "Zr 0 0 4.952"], "the atom and its nearest at the top, from its first site": ["Zr 0 0 1.289", "Zr 2.76 -1.595 1.289", "Zr -2.76 1.595 1.29", "Zr -0.002 3.189 1.289", "Zr 0.002 -3.189 1.29", "Zr 2.763 1.595 1.29", "Zr -2.763 -1.595 1.29", "Al -1.365 2.364 -1.355", "Al 2.73 0 -1.356", "Al 1.365 2.364 -1.356", "Al 1.365 -2.364 -1.355", "Al -2.73 0 -1.355", "Al -1.365 -2.364 -1.356", "Zr 0 0 5.091", "Al -1.365 2.364 3.935", "Al 2.73 0 3.935", "Al 1.365 -2.364 3.934", "Al -2.73 0 3.935", "Zr 0 0 -2.511", "Al 1.365 2.364 3.935", "Al -1.365 -2.364 3.935"]}, "notes_on_the_results": {"doubts": ["Our script's resistivity of the defect at rest is 35% above that of the program's own solver, so its models or its single relaxation time may not suit this case.", "The search found moments, which the wind's runs have, but the path was relaxed without them."]}, "run_times": ["r²SCAN relaxation of the perfect crystal (7 atoms): 14 s on 8 vCPUs (AMD EPYC).", "r²SCAN relaxations and nudged elastic band in the DFT code, in which at least one calculation stopped for want of memory (188 atoms): 7,421 s on 16 vCPUs (Intel Xeon 6975P-C).", "r²SCAN relaxations and nudged elastic band in the DFT code (188 atoms): 2,195 s on one H100.", "r²SCAN single points along a jump, with their models in local orbitals, in the DFT code (188 atoms): 14,554 s on 32 vCPUs (AMD EPYC).", "PBEsol stresses of the perfect crystal, for its volume, in the DFT code (7 atoms): 42 s on 8 vCPUs (AMD EPYC).", "PBEsol single points along a jump, with their models in local orbitals, in the DFT code (188 atoms): 4,558 s on 32 vCPUs (AMD EPYC).", "RPBE stresses of the perfect crystal, for its volume, in the DFT code (7 atoms): 43 s on 8 vCPUs (AMD EPYC).", "RPBE single points along a jump, with their models in local orbitals, in the DFT code (188 atoms): 4,537 s on 32 vCPUs (AMD EPYC).", "r²SCAN residual resistivity in the DFT code, in which at least one calculation stopped for want of memory: 3,886 s on 16 vCPUs (AMD EPYC 9755).", "r²SCAN residual resistivity in the DFT code (188 atoms): 133 s on one H100."]}